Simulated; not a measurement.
{"fragment": "(CH3)2NNH2", "formula": "C2H8N2", "covered_by": "cod*, 2 in the cell, or 1.3 a nm²", "abbreviations": {"cod": "1,5-cyclooctadiene, C8H12"}, "face": "Ru(0001)", "about": "Part of a network of reactions for the thermal atomic layer deposition of Ru on itself. The slab was cut from the crystal at rev-vdW-DF2's lattice (a = 2.711, c = 4.276 Å), and is 6.4 Å thick, with its lowest 50% of atoms held. In rev-vdW-DF2's tests of this slab with Cl, CO and an adatom, a finer k-mesh than the energies' moved an energy of adsorption by up to 0.01 eV (0.5%), a wider cell (where the site was the same) by 0.01 eV (0.6%), and more held layers by 0.07 eV (3.3%), where the percentages are of those energies' mean size.", "method": "Plane-wave PAW DFT in our DFT code. rev-vdW-DF2 made the structures and vibrations, from starts that learned potentials proposed, and r²SCAN+rVV10, optB88-vdW and RPBE are single points on those structures. optB88-vdW is close kin to rev-vdW-DF2, so their agreement shows little. RPBE has no dispersion, so it binds large fragments too weakly, to the slab and to each other. A star marks what is adsorbed. Energies are electronic, with no zero-point energy unless they say so. PET-MAD ran with D3 dispersion. The slab is Ru100, with its lowest 50 atoms held, in a cell of 1.59 nm² by 25 Å, with a dipole correction. Its k-mesh is 2×2 shifted for structures and 3×3 shifted for energies, which are extrapolated from a Gaussian smearing of 0.2 eV. Each energy had a search for lower electronic states. rev-vdW-DF2's also tested for a magnet, and the other methods have spin only where it found one. In a bond or a structure the slab's atoms are marked (s) and the layer's (l), and z is from the slab's highest atom under the layer alone. Atoms count as bonded within 1.22 times the sum of their covalent radii plus 0.1 Å, and hollows of different stacking aren't told apart. Wavenumbers are with the slab held still, so by the reduced mass the stretch of a bond to one of its atoms is too low, by up to about half where that atom is much the lighter. The layer is held still too, so the stretch of a heavy atom's bond to one of its light atoms can be several times too low. The layer's copies are spectators, and whatever the equation names is added to them. Every structure has that same count, which stay whole on the slab but are arranged anew, and its energy is taken against the layer alone, as its own search arranged it, which needn't be the lowest way. What is added can squeeze the spectators into the rest of a small cell, which can cost more than on a wide face at this coverage. Only a metal atom that is added, bare or in a complex, may bond to spectators, and not if one of its ligands is their like. Any other bond to one counts as another species, and so as another step. Whether such a layer would form, or last at a process's temperature, isn't tested here.", "the_layer_alone_in_rev-vdW-DF2": {"copies_by_their_bonds": {"C to 2 Ru (×4); H to 1 Ru (×4)": 1, "C to 1 Ru (×4); H to 1 Ru (×2)": 1}}, "known_errors": ["Against 9 binding energies of H, O and small molecules on Ru, Rh and Ir, derived from measurements, the mean absolute error was 0.33 eV (29% of the mean size) in rev-vdW-DF2, 0.49 (43%) in r²SCAN+rVV10, 0.33 (29%) in optB88-vdW and 0.29 (25%) in RPBE. In rev-vdW-DF2, all of them were too strong. RPBE's error is mostly that of NH₃ and two alkanes, which it binds too weakly or not at all. In rev-vdW-DF2, 7 differences between them of over 0.2 eV (0.61 on average) were 25% off, and 100% had the right sign. So rev-vdW-DF2 missed our pass mark (0.2 eV and 25%, with differences under 50% off and 85% right in sign). Trends between faces are barely tested. No measured case had a halogen, a precursor or a large ligand, or was on Mo or a compound.", "That check is of clean faces. Among spectators only two values were checked, water's binding among O on Ru and CO's barrier to burning among O on Rh (with 0.44 of a layer, against the measured 0.5), and the mean absolute error was 0.18 eV (20% of the mean size) in rev-vdW-DF2, 0.33 (37%) in r²SCAN+rVV10, 0.18 (21%) in optB88-vdW and 0.27 (30%) in RPBE. These are too few for a pass.", "A lower arrangement may exist. A fragment that is no step's reactant has seldom had such a start.", "Of 161 random states and tops on covered faces, a search twice as long from another seed found one lower by over 0.1 eV for 29 (18%), by 1.12 eV at most, and only a higher one for 25. It found one for 1 of the 2 that had none.", "In 14 random cases with no spin in the narrower cells, VASP's r²SCAN+rVV10 gave the saddles' heights over their two ends within 0.008 eV of this program's on average (1.0% of their mean size), and 0.04 eV at worst."], "search": "The learned potential PET-MAD relaxed 73 starts, and then 32 changes to the lowest. Another learned potential relaxed the lowest again. DFT relaxed 4 of the proposed structures.", "reaction": "(CH3)2NNH2(g) → (CH3)2NNH2*", "its_energy_eV": {"covered": {"rev-vdW-DF2": -1.42, "r²SCAN+rVV10": -1.63, "optB88-vdW": -1.46, "RPBE": -0.05, "range": "1.58 eV, 139% of their mean size (0.21 eV without RPBE)", "signs": "agree"}, "clean": {"rev-vdW-DF2": -1.81, "r²SCAN+rVV10": -2.06, "optB88-vdW": -1.81, "RPBE": -0.49}}, "rise_from_the_clean_face_eV": {"rev-vdW-DF2": 0.39, "r²SCAN+rVV10": 0.43, "optB88-vdW": 0.34, "RPBE": 0.44, "range": "0.10 eV, 25% of their mean size (0.09 eV without RPBE)", "signs": "agree"}, "in_rev-vdW-DF2": {"bonded": "N to 1 Ru (×2)", "bonded_on_the_clean_face": "N to 1 Ru (×2)", "bonds_to_the_slab_Å": {"N5–Ru(s)": [2.31], "N10–Ru(s)": [2.19]}, "own_bonds_Å": {"C1–N5": 1.47, "N5–C6": 1.48, "N5–N10": 1.48}, "bader_charge_e": 0.1, "bader_charges_e": {"C1": 0.28, "N5": -0.65, "C6": 0.27, "N10": -0.69}, "work_function_eV": {"the_layer_alone": 3.68, "with_it": 3.08}, "wavenumbers_cm-1": "63 102 105 189 207 279 289 356 393 429 500 527 745 906 981 1033 1070 1082 1155 1190 1281 1369 1388 1399 1406 1420 1431 1531 2844 2874 2917 2957 3018 3020 3233 3324", "to_the_nearest_spectators_Å": ["H3–H(l) 2.56", "H11–H(l) 3.01"], "structure_Å": "C1 0.00 0.00 2.50; H2 -0.23 0.30 3.54; H3 0.45 0.84 1.94; H4 0.72 -0.83 2.49; N5 -1.22 -0.44 1.81; C6 -1.89 -1.48 2.62; H7 -2.83 -1.78 2.12; H8 -1.23 -2.36 2.65; H9 -2.09 -1.11 3.64; N10 -2.12 0.74 1.67; H11 -1.84 1.46 2.35; H12 -3.08 0.44 1.88; Ru(s) -0.91 -0.99 -0.42; Ru(s) -2.25 1.33 -0.44; H(l) 2.24 2.36 2.95; H(l) -1.24 4.33 1.63"}, "notes": ["Some of the clean face's values are from a cell of another width."], "run_times": ["a search for a fragment's layers with the learned potential PET-MAD (260 atoms): 7,534 s on 16 vCPUs (AMD EPYC).", "anneals by molecular dynamics, and relaxations with a learned potential, and not DFT (140 atoms): 61 s on one shared H100.", "relaxations with a learned potential, and not DFT, 2 runs (140 to 152 atoms): 1 to 2 s each on one shared H100.", "rev-vdW-DF2 relaxation of a slab in our DFT code, 8 runs (140 to 152 atoms): 224 to 840 s each on 16 vCPUs (AMD EPYC, Intel Xeon).", "rev-vdW-DF2 single point on a slab in our DFT code, with a search for lower electronic states, 3 runs (140 to 152 atoms): 154 to 1,228 s each on 16 vCPUs (AMD EPYC, Intel Xeon).", "a search for a fragment's poses with the learned potential PET-MAD (112 atoms): 613 s on 16 vCPUs (AMD EPYC).", "a search for a fragment's poses among spectators with the learned potential PET-MAD (152 atoms): 423 s on 16 vCPUs (Intel Xeon).", "r²SCAN+rVV10 single point on a slab in our DFT code, with a search for lower electronic states, 2 runs (140 to 152 atoms): 426 to 619 s each on 16 vCPUs (AMD EPYC).", "optB88-vdW single point on a slab in our DFT code, with a search for lower electronic states, 2 runs (140 to 152 atoms): 124 to 165 s each on 16 vCPUs (AMD EPYC).", "RPBE single point on a slab in our DFT code, with a search for lower electronic states, 2 runs (140 to 152 atoms): 106 to 200 s each on 16 vCPUs (AMD EPYC, Intel Xeon).", "rev-vdW-DF2 force constants of an adsorbate by finite differences in our DFT code, 2 runs (152 atoms): 1,260 to 3,197 s each on 16 vCPUs (AMD EPYC, Intel Xeon)."]}